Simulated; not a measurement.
{"subject": "Diffusion of one Pb adatom on Al(111)", "series": ["Adatoms on Al(111), in which the adatom changes", "Pb adatoms on metals' close-packed faces, in which the substrate's metal changes"], "substrate": "The cell has Al₆₄ and one adatom, in 11.28 × 11.28 Å at 60°, and is 22.4 Å high. It was cut from the fcc crystal (a = 3.990 Å in r²SCAN+rVV10), with close-packed rows along x, and its lowest 32 atoms are held. The clean slab was relaxed in each semilocal method, also from one random shake, which found nothing lower by over 0.02 eV. No other reconstruction was tried, whatever the real face does.", "method": {"r²SCAN+rVV10": "Plane-wave PAW in the DFT code, with a cutoff of 450 eV (the middle of a smooth one), 3 × 3 k-points centred on Γ, Gaussian smearing of 0.15 eV extrapolated to zero, and a dipole correction. Sites and saddles were run without spin, unless a test of each found a lower magnetic state. Each site and saddle is converged to 0.03 eV/Å on DFT's own forces, and each saddle's DFT curvature along its path is negative or nearly zero, unless a doubt says otherwise. Forces had an SCF tolerance of 1e-6 eV an atom, which is looser than the default. Each energy had the default, and the program's search for lower electronic states.", "PBEsol": "Converged in the same way at its own lattice constant (+0.6%), with a cutoff of 420 eV. Its points began at r²SCAN+rVV10's, and it had no search of its own for other sites or paths.", "RPBE": "Converged in the same way at its own lattice constant (+1.9%), with a cutoff of 420 eV. Its points began at r²SCAN+rVV10's, and it had no search of its own for other sites or paths.", "search": "The learned potential PET-MAD-S v1.6.0, corrected to this case's 9 r²SCAN+rVV10 points, proposed the structures. From 6 unlike places it found 2 sites and traced 1 path between sites, and 4 exchanges with one surface atom, of which DFT followed the lowest if it came within about 0.6 eV of the hops. Every energy here is DFT's, but which sites a saddle joins, and the stability of each point in other directions, rest on that corrected potential. An exchange that DFT didn't follow can still end far below the adatom's lowest site.", "left_out": "The energies have no zero-point or thermal part, and no spin–orbit coupling. The cell is neutral, and the surface has no defects but those named."}, "known_errors": ["Against 87 measured barriers on flat faces, mostly of metals, r²SCAN+rVV10's median error is 26% (0.08 eV), more often too high than too low, which misses our mark of 20%. Between cases that share an adatom or a substrate and differ by over 0.1 eV, it has the right order in 169 of 186 pairs, with a mean error of 47% of the mean difference. The measurements have errors too, and those of different laboratories sometimes differ severalfold. On the 67 that all three have, the median errors are 25% in r²SCAN+rVV10, 26% in PBEsol and 19% in RPBE.", "Against 26 measured adsorption energies of metal atoms, nearly all on metals, r²SCAN+rVV10's median error is 26% (0.53 eV; always guessing the measured median gives 15%), and it binds too strongly in 21. That misses our mark of 10%.", "A harder search from other starts, begun on another potential, was made for 24 random cases of this sort. It changed none of 31 barriers by over 0.03 eV, and 2 more had a value in only one of the searches. Rearranged structures are only met by chance, and it met one over 0.1 eV below the usual search's lowest in 1 of those cases. In one its lowest site was 1.6 eV (20%) higher.", "In 15 random cases on flat metals, two more layers with a finer k-mesh and more vacuum changed barriers by a mean of 0.01 eV (2% of their mean size) and at most 0.03 eV, and adsorption energies by a mean of 0.04 eV (1% or less of their mean size) and at most 0.14 eV. In 1 case the larger cell gave no barrier. In one more the two cells' lowest sites were unlike structures, 2.8 eV apart.", "In 11 random cases on flat metals, a wider cell changed barriers by a mean of 0.01 eV (3% of their mean size) and at most 0.07 eV, and adsorption energies by a mean of 0.04 eV (1% of their mean size) and at most 0.11 eV. In one more the two cells' lowest sites were unlike structures, 1.1 eV apart."], "meanings": "An adsorption energy is from the clean slab and the free atom, and is negative where the atom binds. A barrier for hopping is the highest saddle on the lowest route that was found from the adatom's lowest site to a copy of it, less that site's energy. A structure counts as rearranged, and not as a site, if an atom of the slab has left its place, or if the adatom lies over 2 Å below where it would touch the slab from above (by covalent radii).", "energies_eV": {"barrier for hopping, in the easiest direction": {"r²SCAN+rVV10": 0.032, "PBEsol": 0.024, "RPBE": 0.034}, "adsorption energy": {"r²SCAN+rVV10": -2.984, "PBEsol": -3.23, "RPBE": -2.551}}, "agreement_between_methods": ["The barrier for hopping spans 0.010 eV among these 3 methods, or 33% of their mean size.", "The adsorption energy spans 0.679 eV among these 3 methods, or 23% of their mean size.", "They agree on the sign of each energy that more than one of them gives."], "rates_per_second": {"about": "At 25, 100, 250 and 400 °C, for crossing one copy of that saddle from the site that its barrier counts from, by transition-state theory with no tunnelling or recrossing. Every method takes r²SCAN+rVV10's prefactors, which treat the adatom alone, on a held slab, as a quantum harmonic oscillator. The prefactors haven't been checked against measurements, and an error of 0.1 eV in a barrier changes a rate 49-fold at 25 °C and 5.6-fold at 400 °C.", "hopping, in the easiest direction": {"prefactor": "9.1e11, 9.1e11, 9.1e11, 9.1e11 (from vibrations of 1.2, 1.3 and 2.8 THz at the site, and 1.7 and 2.8 THz across the saddle)", "note": "The barrier is under 3 kT from 25 °C in r²SCAN+rVV10, PBEsol and RPBE. The motion is then no longer by separate hops, and the rate is only a scale.", "r²SCAN+rVV10": "2.6e11, 3.4e11, 4.5e11, 5.2e11", "PBEsol": "3.6e11, 4.3e11, 5.3e11, 6.0e11", "RPBE": "2.4e11, 3.2e11, 4.3e11, 5.1e11", "fastest_over_slowest": "1.5, 1.4, 1.2, 1.2"}}, "routes_in_r²SCAN+rVV10": {"barrier for hopping, in the easiest direction": "Routes of this height span the whole plane. On the corrected potential one of them has 2 moves, of 1.6 and 1.6 Å, and advances by (-1.4, 2.4) Å."}, "sites_and_saddles_in_r²SCAN+rVV10": {"lowest site": {"place": "an fcc hollow (above no atom of the second layer)", "nearest_neighbours_A": "3 Al at 2.84", "height_over_the_clean_slab's_outermost_atom_A": 2.28, "most_displaced_atom_of_the_slab": "Al, by 0.09 Å", "adatom's_Hirshfeld_moment_muB": 0.0, "change_in_the_work_function_eV": -0.05, "atoms_around_the_adatom_A": "Pb 0.00 0.00 0.00; Al -0.01 1.71 -2.27; Al 1.48 -0.86 -2.27; Al -1.49 -0.86 -2.26; Al 2.83 1.63 -2.29; Al -0.01 -3.28 -2.29; Al -2.85 1.63 -2.29"}, "saddle of the hop": {"energy_over_the_lowest_site_eV": 0.032, "place": "a bridge", "nearest_neighbours_A": "2 Al at 2.78, 1 Al at 3.16, 1 Al at 3.26", "height_over_the_clean_slab's_outermost_atom_A": 2.23, "most_displaced_atom_of_the_slab": "Al, by 0.17 Å", "adatom's_Hirshfeld_moment_muB": 0.0, "change_in_the_work_function_eV": -0.08, "adatom's_rough_share_of_the_motion_along_the_path": 0.96, "atoms_around_the_adatom_A": "Pb 0.00 0.00 0.00; Al -0.72 1.39 -2.30; Al 0.85 -1.33 -2.30; Al -2.03 -1.17 -2.12; Al 2.12 1.23 -2.15; Al -3.51 1.27 -2.25; Al -0.65 -3.68 -2.25"}, "other site 1": {"energy_over_the_lowest_site_eV": 0.006, "place": "an hcp hollow (above an atom of the second layer)", "nearest_neighbours_A": "3 Al at 2.84", "height_over_the_clean_slab's_outermost_atom_A": 2.23, "most_displaced_atom_of_the_slab": "Al, by 0.10 Å", "adatom's_Hirshfeld_moment_muB": 0.0, "change_in_the_work_function_eV": -0.09, "atoms_around_the_adatom_A": "Pb 0.00 0.00 0.00; Al 0.00 -1.72 -2.25; Al 1.49 0.86 -2.25; Al -1.50 0.86 -2.25; Al 2.85 -1.65 -2.24; Al -2.86 -1.65 -2.24; Al 0.00 3.30 -2.24"}}, "clean_surface": {"work_function_eV": {"r²SCAN+rVV10": 4.14, "PBEsol": 4.09, "RPBE": 3.94}}, "free_atom": {"moment_muB": {"r²SCAN+rVV10": 2.0, "PBEsol": 2.0, "RPBE": 2.0}, "has_fractional_occupations_in": ["PBEsol"]}, "run_times": ["r²SCAN+rVV10 relaxation of a bulk metal in the DFT code (1 atoms): 7 s on 8 vCPUs (AMD EPYC).", "r²SCAN+rVV10 relaxation of a clean slab (64 atoms): 74 s on 16 vCPUs (AMD EPYC).", "search for sites and paths on the learned potential PET-MAD-S v1.6.0 (65 atoms): 208 s on 8 vCPUs (AMD EPYC).", "r²SCAN+rVV10 single points that steer the search in the DFT code, 2 runs (65 atoms): 13 to 15 s each on one H100.", "search for sites and paths on the learned potential PET-MAD-S v1.6.0, corrected to the DFT points so far, 2 runs (65 atoms): 192 to 268 s each on 8 vCPUs (AMD EPYC).", "r²SCAN+rVV10 points that settle a minimum, and its search for lower states, in the DFT code, 2 runs (65 atoms): 36 to 43 s each on one H100.", "r²SCAN+rVV10 points that settle a saddle, and its search for lower states, in the DFT code (65 atoms): 34 s on one H100.", "r²SCAN+rVV10 single point of a clean slab, with the search for lower states, in the DFT code (64 atoms): 85 s on 16 vCPUs (AMD EPYC).", "r²SCAN+rVV10 states of a free atom in the DFT code (1 atoms): 122 s on 8 vCPUs (AMD EPYC).", "r²SCAN+rVV10 single points for the adatom's vibrations in the DFT code, 2 runs (65 atoms): 15 to 17 s each on one H100.", "PBEsol relaxation of a bulk metal in the DFT code (1 atoms): 5 s on 8 vCPUs (AMD EPYC).", "PBEsol relaxation of a clean slab, 2 runs (64 atoms): 7 to 40 s each on 16 vCPUs (AMD EPYC).", "PBEsol single point of a clean slab, with the search for lower states, in the DFT code (64 atoms): 60 s on 16 vCPUs (AMD EPYC).", "PBEsol states of a free atom in the DFT code (1 atoms): 67 s on 8 vCPUs (AMD EPYC).", "PBEsol points that settle a minimum, and its search for lower states, in the DFT code, 2 runs (65 atoms): 21 to 22 s each on one H100.", "PBEsol points that settle a saddle, and its search for lower states, in the DFT code (65 atoms): 38 s on one H100.", "RPBE relaxation of a bulk metal in the DFT code (1 atoms): 6 s on 8 vCPUs (AMD EPYC).", "RPBE relaxation of a clean slab, 2 runs (64 atoms): 7 to 44 s each on 16 vCPUs (AMD EPYC).", "RPBE single point of a clean slab, with the search for lower states, in the DFT code (64 atoms): 57 s on 16 vCPUs (AMD EPYC).", "RPBE states of a free atom in the DFT code (1 atoms): 34 s on 8 vCPUs (AMD EPYC).", "RPBE points that settle a minimum, and its search for lower states, in the DFT code, 2 runs (65 atoms): 19 to 23 s each on one H100.", "RPBE points that settle a saddle, and its search for lower states, in the DFT code (65 atoms): 23 s on one H100."]}